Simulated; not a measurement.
{"title": "Cr dissolved in Mo₃Si", "series": ["Cr in silicides, between the sites", "Cr in silicides, on a metal's site", "Cr in silicides, on a non-metal's site", "Guests in Mo₃Si, between the sites", "Guests in Mo₃Si, on the Mo site", "Guests in Mo₃Si, on the Si site"], "method": "Plane-wave PAW DFT in our DFT code, in a neutral periodic cell of the ideal crystal, of fixed size, at 0 K, with no zero-point energy or spin–orbit coupling. The learned potential PET-MAD-S 1.6 proposed starting structures, and gives none of the values. r²SCAN relaxed them with quicker settings: a 2×2×2 k-mesh, a smearing of 0.2 eV, coarser grids, larger cores for a host's late metals, and plane waves that fade out around 390 eV. r²SCAN's energies are single points at those structures, on a 5×5×5 mesh (interpolated from a coarser one) with that cutoff at 510 eV and a search for lower electronic and magnetic states, and are extrapolated from a smearing of 0.1 eV to none. PBEsol, RPBE and optB86b-vdW gave single points on the coarse mesh, with spin only where r²SCAN has moments and with those structures stretched to each one's own lattice, and take r²SCAN's correction for the mesh.", "definitions": "A solution energy is that of putting one guest atom in the crystal, and is positive where that costs energy. The guest comes from body-centred cubic Cr, begun antiferromagnetic, whose atoms' moments, in μB, are 2.5 in r²SCAN, 0.0 in PBEsol, 1.4 in RPBE and 0.8 in optB86b-vdW. A removed host atom goes to a reservoir at either of two limits. Each is where the host meets that pure element (body-centred cubic Mo; diamond-cubic Si) or, if that comes first, where the other element's vacancies cost nothing. Each method has its own limits, which are named as in r²SCAN. These are outer bounds, which ignore antisites, the host's other compounds and any that the guest would form. A relaxation volume is by how much the defect would swell a free crystal, from the cell's pressure. The strain energy is roughly what that swelling would take off the solution energy, and hasn't been taken off. A route's highest saddle includes the making of any vacancy, and so is its activation energy in equilibrium, along its easiest direction. Routes and sites that aren't listed aren't compared, and may be lower.", "known_errors": "These solution energies haven't been checked against measurements. Interstitials' barriers in compounds haven't been checked against measurements. In compounds, activation energies were on average 51% off the measured ones, and 9 of 10 were too high. That misses our mark for the values. In tests, a final mesh 1.6 times as dense moved 9 solution energies by 0.03 eV on average (0.9% of their size, and 0.06 eV at most). Cells of twice the size moved 15 solution energies by 0.05 eV on average (1.4% of their size, and 0.19 eV at most). VASP in our DFT code's place moved 9 solution energies by 0.01 eV on average (0.3% of their size, and 0.03 eV at most).", "host": {"name": "Mo₃Si", "structure": "Cr₃Si type (A15)", "space_group": "Pm-3n (223)", "r²SCAN lattice constants, Å": [4.884, 4.884, 4.884], "r²SCAN bulk modulus, GPa": 264, "supercell": "128 sites, at least 13.81 Å from their images", "formation energy, eV per atom": {"r²SCAN": -0.33, "PBEsol": -0.37, "RPBE": -0.31, "optB86b-vdW": -0.31}, "r²SCAN mean Bader charges, e": {"Mo": 0.2, "Si": -0.62}, "r²SCAN chemical potentials, in eV from the pure elements'": {"Mo-rich": {"Mo": 0.0, "Si": -1.32}, "Si-rich": {"Mo": -0.44, "Si": 0.0}}}, "sites": {"on the Mo site": {"solution energy, eV": {"against pure Mo": {"r²SCAN": 0.53, "PBEsol": 0.24, "RPBE": 0.24, "optB86b-vdW": 0.23}, "Mo-rich": {"r²SCAN": 0.53, "PBEsol": 0.24, "RPBE": 0.24, "optB86b-vdW": 0.23}, "Si-rich": {"r²SCAN": 0.09, "PBEsol": -0.25, "RPBE": -0.17, "optB86b-vdW": -0.18}}, "agreement": "r²SCAN, PBEsol, RPBE and optB86b-vdW put its value against pure Mo from 0.23 to 0.53 eV, a spread of 57% of r²SCAN's value.", "in r²SCAN": {"guest's nearest atoms' distances, Å": {"Mo": [2.38, 2.39, 2.98, 2.98, 2.98, 2.98, 2.98, 2.98, 2.98, 2.98], "Si": [2.69, 2.69, 2.69, 2.69]}, "guest's Bader charge, e": 0.49, "guest's Bader volume, Å³": 10.9, "guest's moment, μB": 0.87, "relaxation volume, Å³": -3.7, "those distances in the perfect crystal, Å": {"Mo": [2.44, 2.44, 2.99, 2.99, 2.99, 2.99, 2.99, 2.99, 2.99, 2.99], "Si": [2.73, 2.73, 2.73, 2.73]}, "guest's distance from the site, Å": 0.0, "largest move of a host atom, Å": 0.06, "strain energy of the fixed cell, eV": 0.01, "atoms around the guest (x y z from it, Å)": "Mo 2.38 0.00 0.00; Mo -2.39 0.00 0.00; Si 1.20 -2.41 0.00; Si 1.20 2.41 0.00; Si -1.20 0.00 2.41; Si -1.20 0.00 -2.41; Mo 1.21 1.22 -2.43; Mo -1.22 -2.43 1.22; Mo 1.21 -1.22 -2.43; Mo 1.21 1.22 2.43; Mo 1.21 -1.22 2.43; Mo -1.22 -2.43 -1.22; Mo -1.22 2.43 1.22; Mo -1.22 2.43 -1.22"}}, "on the Si site": {"solution energy, eV": {"against pure Si": {"r²SCAN": 2.08, "PBEsol": 2.22, "RPBE": 1.87, "optB86b-vdW": 1.96}, "Mo-rich": {"r²SCAN": 0.75, "PBEsol": 0.74, "RPBE": 0.64, "optB86b-vdW": 0.73}, "Si-rich": {"r²SCAN": 2.08, "PBEsol": 2.22, "RPBE": 1.87, "optB86b-vdW": 1.96}}, "agreement": "r²SCAN, PBEsol, RPBE and optB86b-vdW put its value against pure Si from 1.87 to 2.22 eV, a spread of 17% of r²SCAN's value.", "in r²SCAN": {"guest's nearest atoms' distances, Å": {"Mo": [2.74, 2.75, 2.75, 2.75, 2.75, 2.75, 2.75, 2.75, 2.75, 2.75, 2.75, 2.75]}, "guest's Bader charge, e": 0.37, "guest's Bader volume, Å³": 11.3, "guest's moment, μB": 2.47, "relaxation volume, Å³": 2.5, "guest's moment in the other methods, μB": {"PBEsol": 0.99, "RPBE": 1.69, "optB86b-vdW": 1.28}, "those distances in the perfect crystal, Å": {"Mo": [2.73, 2.73, 2.73, 2.73, 2.73, 2.73, 2.73, 2.73, 2.73, 2.73, 2.73, 2.73]}, "guest's distance from the site, Å": 0.0, "largest move of a host atom, Å": 0.02, "strain energy of the fixed cell, eV": 0.0, "atoms around the guest (x y z from it, Å)": "Mo 1.23 0.00 -2.46; Mo -1.23 0.00 -2.46; Mo 1.23 0.00 2.46; Mo -1.23 0.00 2.46; Mo 2.46 -1.23 0.00; Mo 2.46 1.23 0.00; Mo 0.00 2.46 -1.23; Mo -2.46 1.23 0.00; Mo -2.46 -1.23 0.00; Mo 0.00 2.46 1.23; Mo 0.00 -2.46 -1.23; Mo 0.00 -2.46 1.23"}}, "added, as an interstitial": {"solution energy, eV": {"r²SCAN": 6.21, "PBEsol": 5.83, "RPBE": 5.55, "optB86b-vdW": 5.57}, "agreement": "r²SCAN, PBEsol, RPBE and optB86b-vdW put it from 5.55 to 6.21 eV, a spread of 11% of r²SCAN's value.", "in r²SCAN": {"form": "The guest lies off the sites, 1.72 Å from the nearest.", "guest's nearest atoms' distances, Å": {"Mo": [2.2, 2.2, 2.2], "Si": [2.31, 2.31]}, "guest's Bader charge, e": 0.05, "guest's Bader volume, Å³": 10.3, "guest's moment, μB": 0.0, "relaxation volume, Å³": 18.4, "atoms around the guest (x y z from it, Å)": "Mo -1.56 -1.55 0.00; Mo 1.56 0.01 1.56; Mo 0.00 1.56 -1.55; Si 1.34 -1.32 -1.33; Si -1.32 1.34 1.34; Mo -1.21 -1.19 -2.41; Mo -1.20 -1.20 2.41; Mo 1.21 -2.40 1.22; Mo -2.41 1.21 -1.21; Mo 2.41 1.22 -1.20; Mo 1.22 2.42 1.21", "strain energy of the fixed cell, eV": 0.15}}}, "compared": {"Mo-rich": {"lowest of these sites": {"r²SCAN": "Mo site", "PBEsol": "Mo site", "RPBE": "Mo site", "optB86b-vdW": "Mo site"}, "each route's highest saddle over the guest on its lowest site, eV": {"as an interstitial": {"r²SCAN": 6.5, "PBEsol": 6.39, "RPBE": 6.13, "optB86b-vdW": 6.17}, "by Mo vacancies": {"r²SCAN": 4.87, "PBEsol": 5.02, "RPBE": 4.45, "optB86b-vdW": 4.7}}, "lowest of these routes": {"r²SCAN": "by Mo vacancies", "PBEsol": "by Mo vacancies", "RPBE": "by Mo vacancies", "optB86b-vdW": "by Mo vacancies"}}, "Si-rich": {"lowest of these sites": {"r²SCAN": "Mo site", "PBEsol": "Mo site", "RPBE": "Mo site", "optB86b-vdW": "Mo site"}, "each route's highest saddle over the guest on its lowest site, eV": {"as an interstitial": {"r²SCAN": 6.94, "PBEsol": 6.89, "RPBE": 6.54, "optB86b-vdW": 6.57}, "by Mo vacancies": {"r²SCAN": 4.43, "PBEsol": 4.53, "RPBE": 4.04, "optB86b-vdW": 4.29}}, "lowest of these routes": {"r²SCAN": "by Mo vacancies", "PBEsol": "by Mo vacancies", "RPBE": "by Mo vacancies", "optB86b-vdW": "by Mo vacancies"}}}, "run_times": ["r²SCAN relaxation of the perfect supercell, in our DFT code (128 atoms): 153 s on 16 vCPUs (Intel Xeon).", "r²SCAN single points at the full cutoff, on the fine mesh with a search for lower electronic states, and on the coarse mesh, in our DFT code, 5 runs (128 to 129 atoms): 37 to 58 s each on one H100.", "single points in PBEsol, RPBE, optB86b-vdW, in our DFT code, 4 runs (128 to 129 atoms): 14 to 45 s each on one H100.", "relaxations of a reference crystal or molecule in each functional, in our DFT code, 8 runs (1 to 8 atoms): 6 to 30 s each on 8 vCPUs (AMD EPYC).", "a search for single sites' forms with the learned potential PET-MAD-S 1.6, which only proposes structures, 2 runs (128 atoms): 64 s each on 4 vCPUs (Intel Xeon).", "r²SCAN relaxations of one site, in our DFT code, 2 runs (128 atoms): 440 to 639 s each on 8 vCPUs (AMD EPYC 9755, Intel Xeon 6975P-C).", "a search for forms and paths with the learned potential PET-MAD-S 1.6, which only proposes structures (129 atoms): 1,205 s on 8 vCPUs (AMD EPYC).", "a stretch of the search for the lowest path, which is many r²SCAN relaxations and elastic bands, in our DFT code (129 atoms): 104 s on one H100."]}